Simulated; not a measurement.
{"formula": "CaLaMnFeO6", "space_group": "Pc", "property": "relaxed structure and formation energy", "method": {"name": "r²SCAN+U (U = 1.7 eV on Mn and 2.5 eV on Fe)", "program": "dft", "known_error": "On oxides and halides with a U in our tests, it missed measured formation enthalpies by 0.03 eV per atom and volumes by 1% on average. Its competing phases and elements may have used any of our builds. Put on one zero, their energies agreed within 0.13 meV per atom in nine of ten, but about one magnetic run in fifty ended in another state."}, "notes": ["The hull is built from a list of measured and predicted phases of these elements, in the same method. Most of those were relaxed by a learned potential and then loosely by DFT, which in a few left the potential's cell as it was.", "The energies of the metals with a U, and of O₂, F₂ and Cl₂, each have a shift that is fitted to measured formation enthalpies.", "A label such as O1 counts that element's sites, in the structure's order.", "The formation energy is relative to fcc Ca, double hcp La, Mn's fitted energy, Fe's fitted energy and O₂'s fitted energy.", "Our list of phases has no other structure of this formula, so none was compared.", "The relaxed crystal is itself among the listed phases, one from the Materials Project.", "In our tests on oxides, the gap in r²SCAN with a U missed measured ones by 0.5 eV on average, and was about as often too wide as too narrow.", "r²SCAN+U can choose the wrong magnetic order, or give one to a crystal that really has none."], "caution": "Some of these results are doubtful; see the notes after them.", "values": {"formation_energy_eV_per_atom": -2.717, "energy_above_hull_meV_per_atom": 0, "band_gap_eV": 1.83, "gap_is_direct": false, "least_direct_gap_eV": 2.33, "density_g_per_cm3": 5.66, "volume_Å3_per_atom": 11.31, "magnetic_order": "ferromagnetic", "kind_of_order_is_decided_in_this_method": true, "net_moment_μB_per_formula_unit": 8.0, "dimensions_of_bonding": 3, "is_polar": true, "nearest_neighbours_Å": {"Mn–O": 1.91, "Fe–O": 1.99, "Ca–O": 2.38, "La–O": 2.41}, "neighbours": {"Ca": "10 O at 2.38 to 3.07 Å [2 more O at 3.22 Å]", "La": "9 O at 2.41 to 2.93 Å [3 more O at 3.03 to 3.12 Å]", "Mn": "6 O (4 at 1.91 and 2 at 1.92 Å) [MnO₆ octahedron]", "Fe": "6 O (4 at 1.99 and 2 at 2.00 Å) [FeO₆ octahedron]", "O1 and O3": "1 Mn at 1.92 Å, 1 Fe at 2.00 Å (Mn–O–Fe 157°), 1 Ca at 2.41 Å and 2 La at 2.63 to 2.73 Å", "O2 and O4": "1 Mn at 1.91 Å, 1 Fe at 1.99 Å (Mn–O–Fe 161°), 1 La at 2.44 Å and 2 Ca at 2.57 to 2.71 Å", "O5": "1 Mn at 1.91 Å, 1 Fe at 1.99 Å (Mn–O–Fe 157°), 1 Ca at 2.38 Å and 2 La at 2.58 and 2.93 Å", "O6": "1 Mn at 1.91 Å, 1 Fe at 1.99 Å (Mn–O–Fe 160°), 1 La at 2.41 Å and 2 Ca at 2.48 and 3.01 Å"}, "shortest_distances_of_other_pairs_Å": {"Ca–Mn": 3.17, "Ca–Fe": 3.18, "La–Fe": 3.22, "La–Mn": 3.22, "Ca–La": 3.75, "Mn–Fe": 3.82}, "lowest_mixture_of_other_formulas": [{"formula": "LaFeO3", "space_group": "Pnma", "share_of_atoms": 0.5, "formation_energy_eV_per_atom": -2.848, "structure_is_from": "the Materials Project"}, {"formula": "Ca2Mn3O8", "space_group": "C2/m", "share_of_atoms": 0.325, "formation_energy_eV_per_atom": -2.432, "structure_is_from": "the Materials Project"}, {"formula": "Ca2MnO4", "space_group": "I4_1/acd", "share_of_atoms": 0.175, "formation_energy_eV_per_atom": -2.784, "structure_is_from": "the Materials Project"}], "energy_above_that_mixture_meV_per_atom": -16}, "structure": {"cell": {"a": 5.427, "b": 5.438, "c": 9.385, "beta": 125.24}, "sites": [["Ca", "2a", 0, 0.2145, 0], ["La", "2a", 0.4877, 0.273, 0.4997], ["Mn", "2a", 0.2423, 0.2502, 0.7503], ["Fe", "2a", 0.7414, 0.2509, 0.2491], ["O", "2a", 0.0023, 0.4616, 0.7877], ["O", "2a", 0.0575, 0.0228, 0.2826], ["O", "2a", 0.4146, 0.472, 0.2118], ["O", "2a", 0.4812, 0.0319, 0.7174], ["O", "2a", 0.5588, 0.2595, 0.9944], ["O", "2a", 0.9363, 0.2359, 0.5051]], "relaxed_in": "r²SCAN+U (U = 1.7 eV on Mn and 2.5 eV on Fe)", "before_relaxation": {"source": "a calculated one from the Materials Project", "space_group": "Pc", "cell": {"a": 5.518, "b": 5.476, "c": 9.468, "beta": 125.41}, "sites": [["Ca", "2a", 0, 0.239, 0], ["La", "2a", 0.4805, 0.2579, 0.499], ["Mn", "2a", 0.238, 0.25, 0.7499], ["Fe", "2a", 0.7373, 0.2501, 0.2488], ["O", "2a", 0.0244, 0.4849, 0.7934], ["O", "2a", 0.0406, 0.0031, 0.2921], ["O", "2a", 0.4275, 0.492, 0.2059], ["O", "2a", 0.4451, 0.0093, 0.7062], ["O", "2a", 0.566, 0.254, 0.9948], ["O", "2a", 0.9168, 0.2451, 0.5038]]}}, "notes_on_the_results": {"notes": ["DFT reaches this structure both by itself and after a learned potential has taken the relaxation's first steps. No distortion of lower symmetry was looked for, except any that an order of spins or orbitals brings, so the crystal may be unstable against one.", "Through its 10 O, Ca shares faces with 2 La, 2 Mn and 2 Fe, edges with 4 La, 2 Mn and 2 Fe, and corners with 8 Ca. Through its 9 O, La shares faces with 2 Ca, 1 Mn and 1 Fe, edges with 4 Ca, 3 Mn and 3 Fe, and corners with 6 La. Through its 6 O, Mn shares faces with 2 Ca and 1 La, edges with 2 Ca and 3 La, and corners with 6 Fe. Through its 6 O, Fe shares faces with 2 Ca and 1 La, edges with 2 Ca and 3 La, and corners with 6 Mn.", "The gap depends on the magnetic order: on the k-points of the final runs in r²SCAN+U, an order with opposed spins at +18.5 meV per Mn or Fe atom has a gap about 0.4 eV wider than the given order's.", "Occupations of the d shells' natural orbitals, out of 1 for each spin, with U = 2.5 eV on Fe and 1.7 eV on Mn: Mn, majority 0.99 × 3, 0.53 × 2 and minority 0.28 × 2, 0.13, 0.12 × 2; Fe, majority 1.00 × 3, 0.97 × 2 and minority 0.25 × 2, 0.12, 0.11 × 2.", "The band gap is indirect, from the zone-boundary point k = (0.5, 0, 0) to Γ. Both edges of the gap belong to the majority spin. The least direct gap within one spin lies at the zone-boundary point k = (0.5, 0, 0). Here k is in the reciprocal axes of the conventional cell."]}, "run_times": {"relaxation_and_ground_state": ["The learned potential PET-OMat, first guess at the structure, which DFT may not use (20 atoms): 8 s on 4 vCPUs (Intel Xeon).", "r²SCAN+U single point, 9 runs (20 atoms): from 27 s (36 k-points, light settings) to 45 s (36 k-points, spin-polarised) on 4 vCPUs (AMD EPYC), summing to 5.2 min.", "r²SCAN+U single point, 19 runs (spin-polarised): from 11 s (20 atoms, 36 k-points, light settings) to 1.7 min (40 atoms, 96 k-points) on 16 vCPUs, summing to 9.3 min.", "r²SCAN+U relaxation, 7 runs (spin-polarised): from 19 s (20 atoms, 36 k-points, 5 steps) to 64 s (40 atoms, 24 k-points, 5 steps) on 16 vCPUs, summing to 4.3 min.", "r²SCAN+U single point with band energies, 3 runs (20 atoms, 192 k-points, spin-polarised): from 32 s (bands at 10 k-points) to 81 s (bands at 96 k-points) on 16 vCPUs (AMD EPYC), summing to 3.0 min.", "Together these used 4.8 vCPU-hours."]}}